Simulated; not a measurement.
{"formula": "MnTiO4", "space_group": "P2_1/c", "property": "band gap and magnetic moments under pressure", "method": {"name": "r²SCAN+U (U = 1.7 eV on Mn and 1.4 eV on Ti), from cells of slightly less and more volume with the shape and atoms relaxed, at 0 K", "program": "dft", "known_error": "In our tests of r²SCAN on nine mostly stiff crystals without moments, the gap's dE/d ln V was on average 1.0 eV from the measured one and its dE/dP 7 meV per GPa, though a soft crystal's error per GPa can be many times that, and those tests say nothing of a magnet's slopes."}, "notes": ["The remaining notes are on the crystal's structure and ground state.", "In our tests on oxides, the gap in r²SCAN with a U missed measured ones by 0.5 eV on average, and was about as often too wide as too narrow.", "r²SCAN+U can choose the wrong magnetic order, or give one to a crystal that really has none."], "values": {"gap_slope_with_pressure_meV_per_GPa": 16.7, "gap_slope_with_log_volume_eV": -3.9, "least_direct_gap_slope_with_log_volume_eV": -3.9, "log_moment_slope_with_log_volume": 0.57, "hydrostatic_bulk_modulus_GPa": 233}, "structure": {"cell": {"a": 5.368, "b": 4.506, "c": 5.353, "beta": 113.8}, "sites": [["Mn", "2a", 0, 0, 0], ["Ti", "2d", 0.5, 0, 0.5], ["O", "4e", 0.1473, 0.2012, 0.3433], ["O", "4e", 0.3423, 0.6856, 0.6452]], "relaxed_in": "r²SCAN+U (U = 1.7 eV on Mn and 1.4 eV on Ti)", "starting_structure": "a calculated one from the Alexandria database"}, "ground_state": {"method": "r²SCAN+U", "program": "dft", "energy_above_hull_meV_per_atom": 18, "band_gap_eV": 1.37, "magnetic_order": "antiferromagnetic"}, "notes_on_the_results": {"notes": ["With 2% less and more volume (steps of 0.02 in ln V), and the shape and atoms relaxed, in the same magnetic order, the pressure changes by +4.89 and −4.43 GPa, which is a bulk modulus of 233 GPa. Each 1% of volume changes a by 0.35%, b by 0.36% and c by 0.36%, and the angles too.", "The r²SCAN+U gap changes by +78 meV when squeezed and by −78 meV when stretched, so dE/d ln V is −3.90 eV and dE/dP is 16.7 meV per GPa.", "The gap stays direct, so the least direct gap has nearly the same slope.", "The integral of the spin density's size, which is 0.54 μB per atom, changes by −1.10% when squeezed and by +1.17% when stretched, so d ln m/d ln V is 0.57."]}, "run_times": {"this_property": ["r²SCAN+U relaxation in a fixed cell, 7 runs (24 atoms, 160 k-points, spin-polarised): from 41 s (3 steps) to 65 s (4 steps) on 16 vCPUs (AMD EPYC), summing to 5.7 min.", "r²SCAN+U single point with band energies, 3 runs (24 atoms, 160 k-points, bands at 88 k-points, spin-polarised): 27 to 35 s each on 16 vCPUs (AMD EPYC), summing to 89 s.", "Together these used 1.9 vCPU-hours."]}}